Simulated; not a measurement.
{"material": "Pmmn RuB₂(110) on P6/mmm ZrB₂(10-11)", "family": "joints between two conductors", "design": {"substrate": "ZrB2", "film": "RuB2", "fit": 1}, "method": "One abrupt interface between two stoichiometric slabs in vacuum, at 0 K, with the film strained to the substrate. Each crystal was relaxed beforehand in r²SCAN+rVV10 in VASP. The learned potential PET-MAD ranked its faces and endings, and with D3 chose the arrangement, and but for a ferromagnet set the film's thinning and inner displacements and each slab's far face, which DFT holds as they are. r²SCAN+rVV10 in our DFT code (PAW, 480 eV, dipole correction) relaxed up to 6 Å on each side of the interface, and the same atoms of each slab alone, for up to three pairs of endings. The values are those of the pair with the highest work of separation less what its two cuts cost in the potential.", "check_against_measurements": {"summary": "The works were compared with published values for 30 pairs. The 6 pairs of solid elements, whose values rest on estimated surface energies, were 0.27 J/m² off (root mean square), but the 24 of a metal on a carbide, nitride or boride, mostly measured as liquid drops and then raised by 28% (the median by which the solid metals' calculated surface energies exceed their liquids' measured surface tensions), were 1.3 J/m² too high on average, and their differences hardly beat predicting none (1.15 against 1.26 J/m²). The work functions of 41 faces, nearly all of elements, were 0.31 eV off, and 0.11 eV too low on average. Works between other compounds, and the distance, are unchecked. About a fifth of the library was added after this comparison: most of its magnets, ordered alloys and semimetals, every crystal of over 24 atoms, and those with Pr, Nd or a noble gas.", "properties": {"work of separation": {"bar": "missed, with an error in a change of 1.18 J/m², against a bar of 0.45 and 1.44 for predicting no change", "least_change_taken_as_resolved": "1.45 J/m²"}, "contact potential": {"bar": "missed, with an error in a change of 0.41 eV, against a bar of 0.30 and 0.82 for predicting no change", "least_change_taken_as_resolved": "0.45 eV"}}}, "warnings": ["Nothing tests whether the two crystals would react, or whether this interface could be grown. Other faces, endings or oxygen contents can give very different values."], "substrate": {"formula": "ZrB2", "space_group": "P6/mmm", "lattice_lengths_A": [3.165, 3.165, 3.547], "face": "(10-11)", "cells_in_the_ending": 1, "outer_planes_before_relaxing": "B, Zr at 0.4 Å, B at 0.7 Å, B at 2.2 Å", "bare_work_function_eV": 4.17}, "film": {"formula": "RuB2", "space_group": "Pmmn", "lattice_lengths_A": [2.861, 4.645, 4.038], "face": "(110)", "cells_in_the_ending": 1, "outer_planes_before_relaxing": "B₂, Ru₂ at 0.5 Å, B₂ at 1.0 Å, B₂ at 2.4 Å", "bare_work_function_eV": 5.51}, "fit": "4 cells of RuB₂(110) on 6 of ZrB₂(10-11), with [1-1-2] along [1-210], in 85.1 Å² and 228 atoms; the film is strained by +0.6% and −4.0% in the plane and +1.0% along its normal", "values": {"work_of_separation_J_per_m2": 3.59, "shortest_distance_across_A": 1.7, "contact_potential_eV": 1.34}, "standard_errors": {}, "definitions": {"work_of_separation_J_per_m2": "The energy to part the interface into two relaxed slabs, with the film still strained.", "shortest_distance_across_A": "The shortest distance between an atom of the substrate and one of the film.", "contact_potential_eV": "The film's work function less the substrate's, on the bare faces that join."}, "search": ["the learned potential PET-MAD, with D3's dispersion, relaxed 32 placings, and has a work of separation of 4.06 J/m² for this one", "ZrB₂ ends, before relaxing and in one cell of its face, in B, Zr at 0.4 Å, B at 0.7 Å, B at 2.2 Å", "RuB₂ ends, before relaxing and in one cell of its face, in B₂, Ru₂ at 0.5 Å, B₂ at 1.0 Å, B₂ at 2.4 Å"], "other_endings": [], "bonding": "shortest distance across 1.70 Å (B–B, the film's atom first); contacts within 1.17 times their covalent radii and 0.7 Å of both atoms' shortest: B–B 4.7 per nm² at 1.70–1.87 Å, Ru–B 9.4 per nm² at 2.32–2.54 Å, B–Zr 11.7 per nm² at 2.35–2.93 Å, Ru–Zr 8.2 per nm² at 2.76–2.97 Å", "structure": {"cell_A": [[-9.494, 0.0, 0.0], [-3.165, -8.965, 0.0], [0.0, 0.0, 38.4]], "symbols": "B Zr B B Zr B B Zr B B Zr B B Zr B B Zr B B Zr B B Zr B B Zr B B Zr B B Zr B B Zr B B Zr B B Zr B B Zr B B Zr B B Zr B B Zr B B Zr B B Zr B B Zr B B Zr B B Zr B B Zr B B Zr B B Zr B B Zr B B Zr B B Zr B B Zr B B Zr B B Zr B B Zr B B Zr B B Zr B B Zr B B B Ru Ru B B B B Ru Ru B B B B Ru Ru B B B B Ru Ru B B B B Ru Ru B B B B Ru Ru B B B B Ru Ru B B B B Ru Ru B B B B Ru Ru B B B B Ru Ru B B B B Ru Ru B B B B Ru Ru B B B B Ru Ru B B B B Ru Ru B B B B Ru Ru B B B B Ru Ru B B B B Ru Ru B B B B Ru Ru B B B B Ru Ru B B B B Ru Ru B B", "substrate_atoms": 108, "positions_from_the_learned_potential_A": [[-7.91, -2.01, 7.39], [-6.33, -3.91, 7.63], [-6.33, -1.4, 7.86], [-6.33, -0.26, 9.41], [-7.91, -2.22, 9.81], [-6.33, -4.18, 10.12], [-6.33, -3.06, 11.59], [-6.33, -0.53, 11.94], [-7.91, -2.51, 12.3], [-7.91, -1.39, 13.74], [-6.33, -3.36, 14.11], [-6.32, -0.84, 14.47], [-7.92, -4.2, 15.91], [-7.89, -1.7, 16.28], [-6.34, -3.65, 16.65], [-6.3, -2.52, 18.16], [-7.99, -4.5, 18.41], [-7.89, -1.96, 18.81], [-4.75, -2.01, 7.39], [-3.16, -3.91, 7.63], [-3.16, -1.4, 7.86], [-3.16, -0.26, 9.41], [-4.75, -2.22, 9.81], [-3.16, -4.18, 10.12], [-3.16, -3.06, 11.59], [-3.16, -0.53, 11.94], [-4.75, -2.51, 12.3], [-4.75, -1.39, 13.74], [-3.17, -3.36, 14.11], [-3.16, -0.84, 14.47], [-4.75, -4.2, 15.92], [-4.73, -1.69, 16.29], [-3.16, -3.65, 16.66], [-3.12, -2.52, 18.15], [-4.79, -4.49, 18.41], [-4.67, -1.95, 18.82], [-9.49, -6.5, 7.39], [-7.91, -8.39, 7.63], [-7.91, -5.88, 7.86], [-7.91, -4.74, 9.41], [-9.49, -6.7, 9.81], [-7.91, -8.66, 10.12], [-7.91, -7.54, 11.59], [-7.91, -5.02, 11.94], [-9.49, -6.99, 12.3], [-9.49, -5.87, 13.74], [-7.91, -7.84, 14.1], [-7.92, -5.32, 14.46], [-9.48, -8.7, 15.9], [-9.51, -6.17, 16.28], [-7.91, -8.14, 16.62], [-7.94, -7.0, 18.02], [-9.45, -8.94, 18.42], [-9.64, -6.54, 18.84], [-1.58, -2.01, 7.39], [-9.49, -3.91, 7.63], [-9.49, -1.4, 7.86], [-9.49, -0.26, 9.41], [-1.58, -2.22, 9.81], [-9.49, -4.18, 10.12], [-9.49, -3.06, 11.59], [-9.49, -0.53, 11.94], [-1.58, -2.51, 12.3], [-1.58, -1.39, 13.74], [-9.5, -3.36, 14.1], [-9.49, -0.84, 14.46], [-1.59, -4.2, 15.93], [-1.56, -1.7, 16.27], [-9.5, -3.66, 16.63], [-9.45, -2.53, 18.03], [-1.62, -4.44, 18.48], [-1.42, -1.93, 18.81], [-6.33, -6.5, 7.39], [-4.75, -8.39, 7.63], [-4.75, -5.88, 7.86], [-4.75, -4.74, 9.41], [-6.33, -6.7, 9.81], [-4.75, -8.66, 10.12], [-4.75, -7.54, 11.59], [-4.75, -5.02, 11.94], [-6.33, -6.99, 12.3], [-6.33, -5.87, 13.74], [-4.75, -7.84, 14.09], [-4.75, -5.31, 14.46], [-6.32, -8.69, 15.9], [-6.35, -6.17, 16.24], [-4.75, -8.12, 16.6], [-4.77, -6.99, 18.05], [-6.27, -8.9, 18.38], [-6.42, -6.4, 18.69], [-3.16, -6.5, 7.39], [-11.08, -8.39, 7.63], [-11.07, -5.88, 7.86], [-11.08, -4.74, 9.41], [-3.16, -6.7, 9.81], [-11.08, -8.66, 10.12], [-11.08, -7.54, 11.59], [-11.08, -5.02, 11.94], [-3.16, -6.99, 12.3], [-3.16, -5.87, 13.74], [-11.07, -7.84, 14.09], [-11.08, -5.32, 14.47], [-3.16, -8.69, 15.86], [-3.18, -6.17, 16.23], [-11.06, -8.13, 16.58], [-11.13, -7.02, 17.96], [-12.6, -8.93, 18.28], [-3.18, -6.5, 18.68], [-8.71, -4.5, 31.01], [-6.22, -6.1, 31.01], [-7.63, -2.72, 30.58], [-8.26, -6.53, 30.58], [-7.16, -4.78, 30.28], [-6.47, -7.65, 30.28], [-7.81, -5.73, 28.69], [-8.53, -2.88, 28.69], [-6.72, -4.0, 28.16], [-7.36, -7.82, 28.16], [-6.28, -6.07, 27.71], [-8.72, -4.44, 27.7], [-6.93, -6.98, 26.23], [-7.65, -4.12, 26.23], [-5.85, -5.24, 25.74], [-9.64, -4.57, 25.74], [-8.56, -2.84, 25.25], [-7.85, -5.69, 25.25], [-9.18, -3.77, 23.76], [-6.77, -5.38, 23.75], [-4.95, -6.5, 23.3], [-8.74, -5.86, 23.23], [-7.67, -4.11, 22.72], [-6.95, -6.95, 22.73], [-8.25, -5.03, 21.18], [-5.85, -6.61, 21.29], [-7.25, -3.22, 20.76], [-7.82, -7.11, 20.47], [-6.57, -5.38, 20.17], [-9.34, -3.69, 20.31], [-11.87, -6.74, 31.01], [-9.39, -8.34, 31.01], [-10.79, -4.96, 30.58], [-11.42, -8.77, 30.58], [-10.33, -7.03, 30.28], [-6.47, -0.93, 30.28], [-10.97, -7.97, 28.69], [-2.2, -5.12, 28.69], [-9.88, -6.24, 28.16], [-7.36, -1.09, 28.16], [-9.44, -8.31, 27.71], [-2.39, -6.68, 27.7], [-6.93, -0.25, 26.23], [-10.81, -6.36, 26.23], [-9.01, -7.48, 25.74], [-3.32, -6.82, 25.74], [-2.23, -5.08, 25.25], [-11.01, -7.93, 25.25], [-2.87, -6.0, 23.78], [-9.94, -7.62, 23.77], [-8.14, -8.71, 23.29], [-11.94, -8.08, 23.28], [-10.86, -6.35, 22.8], [-6.97, -0.2, 22.76], [-11.52, -7.26, 21.25], [-9.11, -8.82, 21.23], [-10.33, -5.54, 20.91], [-7.97, -0.48, 20.79], [-10.05, -7.55, 20.3], [-2.98, -5.92, 20.25], [-2.38, -0.01, 31.01], [-9.39, -1.62, 31.01], [-4.46, -7.2, 30.58], [-1.93, -2.04, 30.58], [-0.83, -0.3, 30.28], [-9.64, -3.17, 30.28], [-1.48, -1.25, 28.69], [-5.36, -7.36, 28.69], [-3.55, -8.48, 28.16], [-10.52, -3.33, 28.16], [-9.44, -1.59, 27.71], [-5.56, -8.92, 27.7], [-10.1, -2.49, 26.23], [-4.48, -8.61, 26.23], [-9.01, -0.76, 25.74], [-3.32, -0.09, 25.74], [-5.4, -7.32, 25.25], [-1.52, -1.21, 25.25], [-6.05, -8.22, 23.77], [-0.44, -0.91, 23.78], [-8.13, -2.02, 23.26], [-2.45, -1.34, 23.35], [-4.51, -8.59, 22.79], [-10.13, -2.48, 22.83], [-2.04, -0.59, 21.36], [-9.12, -2.2, 21.3], [-4.08, -7.86, 20.78], [-1.63, -2.69, 20.97], [-0.71, -0.97, 20.24], [-6.11, -8.22, 20.69], [-5.54, -2.26, 31.01], [-3.06, -3.86, 31.01], [-4.46, -0.47, 30.58], [-5.1, -4.29, 30.58], [-4.0, -2.54, 30.28], [-3.31, -5.41, 30.28], [-4.64, -3.49, 28.69], [-5.36, -0.64, 28.69], [-3.55, -1.76, 28.16], [-4.2, -5.57, 28.16], [-3.11, -3.83, 27.71], [-5.56, -2.2, 27.7], [-3.77, -4.73, 26.23], [-4.48, -1.88, 26.23], [-2.68, -3.0, 25.74], [-6.48, -2.33, 25.74], [-5.4, -0.6, 25.25], [-4.68, -3.45, 25.25], [-6.07, -1.48, 23.78], [-3.6, -3.13, 23.8], [-1.78, -4.27, 23.32], [-5.63, -3.54, 23.39], [-4.53, -1.84, 22.84], [-3.77, -4.68, 22.88], [-5.2, -2.73, 21.39], [-2.75, -4.46, 21.24], [-4.17, -0.97, 20.87], [-4.79, -4.73, 21.11], [-3.72, -3.01, 20.11], [-6.11, -1.5, 20.43]], "relaxed_positions_A": [[-7.91, -2.01, 7.39], [-6.33, -3.91, 7.63], [-6.33, -1.4, 7.86], [-6.33, -0.26, 9.41], [-7.91, -2.22, 9.81], [-6.33, -4.18, 10.12], [-6.33, -3.06, 11.59], [-6.33, -0.53, 11.94], [-7.91, -2.51, 12.3], [-7.91, -1.39, 13.74], [-6.33, -3.35, 14.11], [-6.32, -0.83, 14.47], [-7.91, -4.19, 15.92], [-7.89, -1.68, 16.31], [-6.33, -3.63, 16.66], [-6.28, -2.49, 18.14], [-7.97, -4.46, 18.43], [-7.84, -1.95, 18.85], [-4.75, -2.01, 7.39], [-3.16, -3.91, 7.63], [-3.16, -1.4, 7.86], [-3.16, -0.26, 9.41], [-4.75, -2.22, 9.81], [-3.16, -4.18, 10.12], [-3.16, -3.06, 11.59], [-3.16, -0.53, 11.94], [-4.75, -2.51, 12.3], [-4.75, -1.39, 13.74], [-3.16, -3.35, 14.12], [-3.16, -0.83, 14.47], [-4.75, -4.18, 15.92], [-4.72, -1.68, 16.31], [-3.16, -3.62, 16.67], [-3.12, -2.5, 18.18], [-4.78, -4.47, 18.42], [-4.69, -1.96, 18.86], [-9.49, -6.5, 7.39], [-7.91, -8.39, 7.63], [-7.91, -5.88, 7.86], [-7.91, -4.74, 9.41], [-9.49, -6.7, 9.81], [-7.91, -8.66, 10.12], [-7.91, -7.54, 11.59], [-7.91, -5.02, 11.94], [-9.49, -6.99, 12.3], [-9.49, -5.87, 13.74], [-7.92, -7.83, 14.1], [-7.92, -5.3, 14.46], [-9.48, -8.68, 15.91], [-9.51, -6.16, 16.31], [-7.91, -8.11, 16.62], [-7.94, -6.97, 18.04], [-9.46, -8.93, 18.42], [-9.61, -6.52, 18.86], [-1.58, -2.01, 7.39], [-9.49, -3.91, 7.63], [-9.49, -1.4, 7.86], [-9.49, -0.26, 9.41], [-1.58, -2.22, 9.81], [-9.49, -4.18, 10.12], [-9.49, -3.06, 11.59], [-9.49, -0.53, 11.94], [-1.58, -2.51, 12.3], [-1.58, -1.39, 13.74], [-9.49, -3.35, 14.12], [-9.49, -0.83, 14.47], [-1.58, -4.19, 15.94], [-1.57, -1.68, 16.3], [-9.49, -3.63, 16.64], [-9.44, -2.5, 18.07], [-1.59, -4.42, 18.51], [-1.43, -1.91, 18.85], [-6.33, -6.5, 7.39], [-4.75, -8.39, 7.63], [-4.75, -5.88, 7.86], [-4.75, -4.74, 9.41], [-6.33, -6.7, 9.81], [-4.75, -8.66, 10.12], [-4.75, -7.54, 11.59], [-4.75, -5.02, 11.94], [-6.33, -6.99, 12.3], [-6.33, -5.87, 13.74], [-4.75, -7.83, 14.09], [-4.75, -5.31, 14.46], [-6.32, -8.67, 15.92], [-6.36, -6.15, 16.25], [-4.76, -8.1, 16.62], [-4.78, -6.94, 18.04], [-6.28, -8.89, 18.42], [-6.42, -6.37, 18.7], [-3.16, -6.5, 7.39], [-11.08, -8.39, 7.63], [-11.07, -5.88, 7.86], [-11.08, -4.74, 9.41], [-3.16, -6.7, 9.81], [-11.08, -8.66, 10.12], [-11.08, -7.54, 11.59], [-11.08, -5.02, 11.94], [-3.16, -6.99, 12.3], [-3.16, -5.87, 13.74], [-11.07, -7.83, 14.1], [-11.07, -5.31, 14.47], [-3.16, -8.67, 15.89], [-3.17, -6.14, 16.26], [-11.06, -8.12, 16.61], [-11.12, -6.99, 18.01], [-12.61, -8.9, 18.34], [-3.18, -6.47, 18.7], [-8.76, -4.54, 31.11], [-6.27, -6.15, 31.11], [-7.68, -2.76, 30.68], [-8.31, -6.57, 30.68], [-7.21, -4.83, 30.38], [-6.52, -7.7, 30.38], [-7.86, -5.78, 28.78], [-8.58, -2.93, 28.78], [-6.77, -4.04, 28.26], [-7.41, -7.86, 28.26], [-6.33, -6.12, 27.8], [-8.77, -4.48, 27.8], [-6.98, -7.02, 26.33], [-7.7, -4.17, 26.33], [-5.9, -5.28, 25.84], [-9.69, -4.62, 25.84], [-8.61, -2.88, 25.35], [-7.9, -5.74, 25.35], [-9.23, -3.81, 23.86], [-6.82, -5.44, 23.86], [-5.0, -6.53, 23.4], [-8.81, -5.9, 23.34], [-7.72, -4.16, 22.84], [-7.02, -6.99, 22.78], [-8.3, -5.1, 21.26], [-5.92, -6.64, 21.37], [-7.3, -3.31, 20.92], [-7.87, -7.15, 20.47], [-6.59, -5.4, 20.2], [-9.36, -3.74, 20.41], [-11.92, -6.78, 31.11], [-9.44, -8.39, 31.11], [-10.84, -5.0, 30.68], [-11.48, -8.81, 30.68], [-10.38, -7.07, 30.38], [-6.52, -0.97, 30.38], [-11.02, -8.02, 28.78], [-2.25, -5.17, 28.78], [-9.93, -6.28, 28.26], [-7.41, -1.14, 28.26], [-9.49, -8.36, 27.8], [-2.44, -6.73, 27.8], [-6.98, -0.3, 26.33], [-10.86, -6.41, 26.33], [-9.06, -7.52, 25.84], [-3.37, -6.86, 25.84], [-2.28, -5.12, 25.35], [-11.06, -7.98, 25.35], [-2.91, -6.06, 23.88], [-9.98, -7.68, 23.86], [-8.18, -8.77, 23.39], [-11.98, -8.14, 23.36], [-10.91, -6.39, 22.85], [-7.01, -0.24, 22.83], [-11.55, -7.31, 21.33], [-9.11, -8.87, 21.3], [-10.35, -5.59, 20.97], [-7.95, -0.52, 20.82], [-10.09, -7.57, 20.31], [-3.01, -5.95, 20.31], [-2.43, -0.06, 31.11], [-9.44, -1.66, 31.11], [-4.51, -7.24, 30.68], [-1.98, -2.09, 30.68], [-0.88, -0.35, 30.38], [-9.69, -3.22, 30.38], [-1.53, -1.29, 28.78], [-5.41, -7.41, 28.78], [-3.6, -8.53, 28.26], [-10.58, -3.38, 28.26], [-9.49, -1.63, 27.8], [-5.61, -8.97, 27.8], [-10.15, -2.54, 26.33], [-4.53, -8.65, 26.33], [-9.06, -0.8, 25.84], [-3.37, -0.14, 25.84], [-5.45, -7.36, 25.35], [-1.57, -1.25, 25.35], [-6.11, -8.26, 23.86], [-0.49, -0.96, 23.88], [-8.17, -2.05, 23.38], [-2.52, -1.37, 23.42], [-4.56, -8.62, 22.89], [-10.18, -2.51, 22.89], [-2.06, -0.64, 21.44], [-9.13, -2.22, 21.38], [-4.12, -7.88, 20.95], [-1.66, -2.7, 21.02], [-0.71, -0.98, 20.31], [-6.14, -8.25, 20.76], [-5.59, -2.3, 31.11], [-3.11, -3.91, 31.11], [-4.51, -0.52, 30.68], [-5.15, -4.33, 30.68], [-4.05, -2.59, 30.38], [-3.36, -5.46, 30.38], [-4.69, -3.54, 28.78], [-5.41, -0.69, 28.78], [-3.6, -1.8, 28.26], [-4.25, -5.62, 28.26], [-3.16, -3.87, 27.8], [-5.61, -2.24, 27.8], [-3.82, -4.78, 26.33], [-4.53, -1.93, 26.33], [-2.73, -3.04, 25.84], [-6.53, -2.38, 25.84], [-5.45, -0.64, 25.35], [-4.73, -3.5, 25.35], [-6.11, -1.55, 23.86], [-3.64, -3.19, 23.89], [-1.82, -4.31, 23.4], [-5.67, -3.61, 23.45], [-4.58, -1.89, 22.91], [-3.8, -4.74, 22.94], [-5.22, -2.81, 21.43], [-2.78, -4.48, 21.32], [-4.18, -1.04, 20.94], [-4.8, -4.83, 21.16], [-3.76, -3.1, 20.24], [-6.14, -1.57, 20.45]], "largest_force_eV_per_A": 0.064}, "run_times": ["structure search with the learned potential PET-MAD and D3 (228 atoms): 306 s on 16 vCPUs (AMD EPYC).", "r²SCAN+rVV10 relaxation of a slab in our DFT code, 3 runs (108 to 228 atoms): 54 to 685 s each on 16 vCPUs (AMD EPYC).", "r²SCAN+rVV10 single point of a slab in our DFT code, 3 runs (108 to 228 atoms): 46 to 307 s each on 16 vCPUs (AMD EPYC, Intel Xeon)."]}